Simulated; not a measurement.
{"series": "recombinative desorption, as the reaction changes (crystal: Si; face: (001)-2×1; cover of the other sites: H; site: neighbouring atoms of two dimers in one row; a guest atom: with one Ga atom just under the site)", "what_changes": "the reaction", "about": "These values are gathered from the members' own records, and the series may have further members that aren't given here. A pair of members is compared in the methods that have both. The methods disagree on it if two put it in opposite orders, each by more than any stated margin, and it's otherwise too close to tell if one is within that margin. Signs are counted likewise. A percentage is null where the mean size is within the margin. Agreement between methods doesn't show that they're right.", "quantities": [{"quantity": "the reaction energy, in eV", "methods_and_checks": ["Plane-wave PAW DFT on slabs in the DFT code, with no zero-point terms. A learned potential proposed the structures, r²SCAN+rVV10 converged them, and any other method is a single point on those. This sort of step missed our check against measurements. Against 6 measured barriers to the desorption of H₂ from Si, Ge and diamond, and of HCl and HBr from Ge, with zero-point terms added and the lowest of our mechanisms for each, r²SCAN+rVV10 was off by 0.33 eV on average (15% of their mean size), and too high in 4. On the same structures the error was 0.34 eV (15%) in HSE06-D3(BJ), 0.43 eV (19%) in rev-vdW-DF2, 0.49 eV (21%) in RPBE. Of 8 differences over 0.3 eV between those cases, r²SCAN+rVV10 had the right sign in 8, and was off by 0.63 eV (39%) on average. Most of the references rest on desorption peaks with an assumed prefactor, and are uncertain by about 15%. The largest misses, on diamond, are each for one mechanism. RPBE has no dispersion term, so can put a state that dispersion binds, as it does a large adsorbed molecule, far too high. The methods' agreement is therefore also counted without it."], "members": [{"member": "Cl* + H* → HCl(g), at neighbouring atoms of two dimers in one row (Si–Cl and Si–H)", "r²SCAN+rVV10": 2.41, "HSE06-D3(BJ)": 2.22, "rev-vdW-DF2": 2.35, "RPBE": 2.05}, {"member": "H* + H* → H₂(g), at neighbouring atoms of two dimers in one row (Si–H and Si–H)", "note": "The program warned of one of its states in HSE06-D3(BJ).", "r²SCAN+rVV10": 1.52, "HSE06-D3(BJ)": 1.33, "rev-vdW-DF2": 1.46, "RPBE": 1.35}], "agreement": {"margin": 0.03, "all methods but RPBE": {"on_each_member's_sign": {"agree": 2, "disagree": 0}, "on_each_pair's_order": {"agree": 1, "disagree": 0}}, "all methods": {"on_each_member's_sign": {"agree": 2, "disagree": 0}, "on_each_pair's_order": {"agree": 1, "disagree": 0}}, "HSE06-D3(BJ) against r²SCAN+rVV10": {"on_each_member's_sign": {"agree": 2, "disagree": 0}, "on_each_pair's_order": {"agree": 1, "disagree": 0}, "mean_difference": -0.19, "mean_absolute_difference_as_percent_of_the_mean_size": 9.7, "mean_absolute_difference_in_changes_between_members_as_percent_of_their_mean_size": 0.0}, "rev-vdW-DF2 against r²SCAN+rVV10": {"on_each_member's_sign": {"agree": 2, "disagree": 0}, "on_each_pair's_order": {"agree": 1, "disagree": 0}, "mean_difference": -0.06, "mean_absolute_difference_as_percent_of_the_mean_size": 3.1, "mean_absolute_difference_in_changes_between_members_as_percent_of_their_mean_size": 0.0}, "RPBE against r²SCAN+rVV10": {"on_each_member's_sign": {"agree": 2, "disagree": 0}, "on_each_pair's_order": {"agree": 1, "disagree": 0}, "mean_difference": -0.265, "mean_absolute_difference_as_percent_of_the_mean_size": 13.5, "mean_absolute_difference_in_changes_between_members_as_percent_of_their_mean_size": 21.3}}}]}